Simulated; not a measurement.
{"formula": "Tl2U3S8", "space_group": "C2/m", "property": "magnetic ground state among collinear orders", "method": {"name": "r²SCAN+rVV10", "program": "dft", "known_error": "On compounds of Ce, Yb and the actinides in our tests, it told rightly whether a magnet has a net moment or is an antiferromagnet in 29 of 41, and gave moments to 30 of 43 that have no magnetic order. Its competing phases and elements may have used any of our builds. Put on one zero, their energies agreed within 0.13 meV per atom in nine of ten, but about one magnetic run in fifty ended in another state."}, "notes": ["The moments are spins alone, and a site's is that within a sphere whose radius is about 0.4 of its atom's shortest bond.", "A label such as U1 counts that element's sites, in the structure's order.", "The values with spin–orbit coupling rest on a further run, with no atom moved and the spins started along c. All the others leave it out. A small change in an actinide's spin doesn't show that the coupling matters little.", "The polarisation is averaged over about 0.1 eV.", "A partly filled 5f shell has several states in r²SCAN, and a calculation can end in one that is up to 0.1 eV per atom above the lowest, with another gap and another ranking of the magnetic orders.", "The moments on uranium are the spins alone, without the orbital moment, which opposes the spin and is usually as large or larger. The real moments on uranium, and their order, may be quite different, or they may vanish.", "r²SCAN+rVV10 can give a metal moments that are too large, or that the real one lacks, and can choose the wrong order."], "caution": "Some of these results are doubtful; see the notes after them.", "values": {"magnetic_order": "ferrimagnetic", "kind_of_order_is_decided_in_this_method": false, "net_moment_μB_per_formula_unit": 2.0, "magnetisation_T": 0.06, "site_moments_μB": {"U1": -1.2, "U2": 1.56, "S2": -0.08}, "spin_polarisation_at_fermi_level_percent": 100, "whole_band_gap_of_the_insulating_spin_eV": 1.13, "with_spin_orbit": {"sizes_of_spin_moments_μB": {"U": {"from": 1.09, "to": 1.42}}, "net_spin_moment_μB_per_formula_unit": 1.84}, "without_it_on_the_same_k_points": {"sizes_of_spin_moments_μB": {"U": {"from": 1.2, "to": 1.56}}, "net_spin_moment_μB_per_formula_unit": 2.0}, "list_of_orders": [{"order": "the ground state's order (spins opposed in none of the U2–U2 pairs at 3.90 Å, all of the U1–U2 pairs at 4.04 Å, all at 7.29 Å and none of the U2–U2 pairs at 7.36 Å)", "energy_meV_per_magnetic_atom": -2.2}, {"order": "spins opposed in none of the U2–U2 pairs at 3.90 Å, all of the U1–U2 pairs at 4.04 Å, none at 7.29 Å and all of the U2–U2 pairs at 7.36 Å", "energy_meV_per_magnetic_atom": -2.1}, {"order": "spins opposed in none of the U2–U2 pairs at 3.90 Å, half of the U1–U2 pairs at 4.04 Å, half at 7.29 Å and none of the U2–U2 pairs at 7.36 Å", "energy_meV_per_magnetic_atom": -1.0}, {"order": "parallel spins", "energy_meV_per_magnetic_atom": 0}, {"order": "spins opposed in all of the U2–U2 pairs at 3.90 Å, all of the U1–U2 pairs at 4.04 Å, half at 7.29 Å and half of the U2–U2 pairs at 7.36 Å", "energy_meV_per_magnetic_atom": 17.8}]}, "structure": {"cell": {"a": 14.722, "b": 8.079, "c": 6.908, "beta": 109.14}, "sites": [["Tl", "4i", 0.2728, 0, 0.8424], ["U", "2a", 0, 0, 0], ["U", "4h", 0, 0.2591, 0.5], ["S", "4i", 0.0994, 0, 0.4013], ["S", "4i", 0.3907, 0, 0.5383], ["S", "8j", 0.1004, 0.2243, 0.8934]], "relaxed_in": "r²SCAN+rVV10", "starting_structure": "a calculated one from the Open Quantum Materials Database"}, "ground_state": {"method": "r²SCAN+rVV10", "program": "dft", "energy_above_hull_meV_per_atom": 69}, "notes_on_the_results": {"notes": ["By their coarse meshes of k-points, the list's energies can be several meV off.", "The magnetic order is undecided, since the lowest states are too close to rank with confidence. One of them has a net moment of 4.0 μB per formula unit, and the values are for another. Spins are parallel out to 3.89 Å, and opposed in all of the U1–U2 pairs at 4.04 Å and in none of the U2–U2 pairs at 4.19 Å.", "This is the lowest state found from 16 collinear starts. The list's distances and energies, per U, are from rougher runs with fewer k-points, on the structure relaxed from parallel spins. With the two compared states relaxed and with the full k-points, this state lies 1.8 meV per U below parallel spins. The list leaves out further states, from −0.7 up.", "It is a half-metal, with its gap in the minority spin. r²SCAN puts the filled 5f levels of uranium too high and the empty ones too low, which can close a gap, and then makes its magnetic order and spin polarisation unreliable.", "The ground state's bands, in r²SCAN+rVV10, touch or overlap only slightly, and that functional can close a real gap.", "Spin–orbit coupling takes the ground state's density of states at the Fermi level from 0.09 to 0.14 per eV per atom."]}}